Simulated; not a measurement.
{"property": "hyperfine couplings of a paramagnetic defect, as ESR and ENDOR would see them", "host": "germanium", "formula": "Ge", "defect": "Bi on a site of Ge next to a vacancy of Ge", "symbol": "Bi_Ge–v_Ge", "charge": 0, "spin_S": "1/2", "method": "Every coupling is calculated by DFT, and not measured, in the plane-wave PAW program VASP 6.6.1 (a patched build), with the tensors as in Szász, Hornos, Marsman and Gali (Phys. Rev. B 88, 075202). Each is under its method's name: the screened hybrid HSE06; DD-PBE0, an unscreened hybrid with a share of 1/ε∞ = 0.065 of exact exchange (with ε∞ from HSE06 in our DFT code); the meta-GGA r²SCAN; or the GGA PBEsol. With less exact exchange a trapped carrier tends to spread further. The cell has 216 sites, on the measured lattice (at 298 K, doi:10.1107/S0021889875010965), with one mean-value k-point, a cutoff of 400 eV and the PAW files Bi_d and Ge_GW. The starting structure and the spin came from an earlier search over sites, shapes and spins, in r²SCAN and HSE06 in our DFT code. HSE06 relaxed it at that spin, aiming at forces under 0.05 eV/Å. Each method was then made self-consistent at that one structure and spin, from HSE06's orbitals. To show the one k-point's error, which is probably smaller in the hybrids, PBEsol was also run on a 2×2×2 Monkhorst–Pack mesh. It leaves out the frozen core's polarisation at Bi and Ge. No quadrupole coupling is given for Bi and Ge, as the field gradient there depends too much on the PAW file or on spin–orbit coupling. The calculation is scalar-relativistic, with no spin–orbit coupling, and so has no g shift and no orbital term. It has no vibrations either. Nuclear spins, moments and abundances are from EasySpin's table, after Stone (IAEA INDC(NDS)-0658 and 0650).", "lab_check": "For nuclei other than transition-metal guests' own, the method passed its check against 73 measured couplings of 45 centres: HSE06's median error in a coupling's size was 7%, with 65 within 30%. DD-PBE0's was 7%, r²SCAN's 10% and PBEsol's 19%. HSE06's median error in 16 measured quadrupole couplings' sizes was 8%, and 58 of 71 centres had the point group of their source's model. Signs weren't checked, and many of the measured values were read from abstracts or from others' tables. Another 8 measured centres have no finished calculation.", "known_error": "In tests in HSE06 on a few centres, the largest coupling of the atom with the most spin changed by up to 7% in a cell twice as large (5 centres, in SiC, AlN, Si₃N₄ and HfO₂), by up to 3% with a higher cutoff and finer grids (9 centres), and by under 1% when relaxed further (10). In the first two of those tests, weaker couplings changed by up to 11% and 6%. All of those were at the Γ point. For five more centres in smaller cells of InGaZnO₄, In₂O₃ and ZnO, three of them at a mean-value point, the higher cutoff and finer grids changed none by over 4%. In narrower gaps the spin reaches further, and the errors are larger: for Se⁺ in Si, in PBEsol, 512 sites on a mesh changed the nearest Si's coupling by about 20%, and a weaker one by over a factor of two. Each PAW file was tested on a few small radicals or free ions, against all-electron X2C in PySCF in the same functional, with the coupling's operator by our own code. Each isotope below has VASP's error in a for the worst test with s-like spin, and for the worst with pure p or d spin, whose a comes from polarisation alone, where there was such a test. Those errors are percentages of the all-electron HSE06 value, and a positive one lies on the side away from zero. With p or d spin, much of r²SCAN's and PBEsol's difference from HSE06 in a is this error in the core's treatment, so b and the atoms' spins compare the functionals more fairly. The field gradients weren't tested in that way. Quadrupole couplings of B, Zn, Ga, Ge and In may be somewhat off. Searching 61 defects again, with three times the random moves, found a lower state at 7 of their 183 stable charges (4%).", "definitions": "Couplings are for H = S·A·I, with the state's whole spin S, and include the sign of the isotope's magnetic moment. The isotropic part a is the contact term. The axial part b is half of the dipolar principal value of largest size, so an axial tensor has a + 2b along its axis and a − b across it. At g = 2, 28.0 MHz splits a line by 1 mT. Vzz is the electric field gradient's principal value of largest size, and η is |Vxx − Vyy|/|Vzz|. In the methods other than HSE06, b and Vzz are from the principal values whose axes lie nearest to HSE06's. An atom's spin is the net spin, in electrons, of all the space that is nearer to it than to any other atom, so a vacancy's is shared among its neighbours. The parts by angular momentum are those within its PAW sphere, which misses much of a diffuse orbital and can take in some of a neighbour's. Places are in Å from the defect's middle. They and the axes are in the Cartesian frame of the primitive cell below. A small v is a vacancy.", "notes": ["In HSE06 16% of the net spin lies on the half of the cell's atoms that are furthest from the defect and from its main spins, so its couplings probably depend on the cell's size.", "In PBEsol on the mesh a level is partly filled, or a filled one lies above an empty one, so there the state isn't a gapped ground state at this spin.", "In PBEsol the largest coupling of the atom with the most spin differs between the one k-point and the mesh by 52% of the larger, so the other methods' values may be rough too."], "structure_in_HSE06": {"in_words": "One Bi lies 0.67 Å from a 4-fold site of Ge, with 6 Ge at 2.76 to 3.33 Å. A 4-fold site of Ge is empty, 1.78 Å from the Bi.", "atoms_as_element_x_y_z_spin": ["Bi -0.51 -0.51 0.52 0.00", "Ge -0.73 1.83 -1.77 0.20", "Ge 1.83 -0.73 -1.77 0.20", "Ge 1.83 1.84 0.74 -0.03", "Ge -2.33 0.53 2.32 0.04", "Ge 0.53 -2.33 2.32 0.04", "Ge -2.33 -2.33 -0.53 -0.01"]}, "spin_on_all_atoms_by_element": {"HSE06": {"Bi": 0.0, "Ge": 1.0}, "DD-PBE0": {"Bi": 0.0, "Ge": 1.0}, "r²SCAN": {"Bi": -0.01, "Ge": 1.0}, "PBEsol": {"Bi": 0.01, "Ge": 0.99}, "PBEsol on the mesh": {"Bi": 0.02, "Ge": 0.98}}, "isotopes": {"²⁰⁹Bi": {"I": "9/2", "γ/2π_MHz/T": 6.962, "Q_barn": -0.516, "natural_abundance_percent": 100.0, "tests_on_radicals": {"with s-like spin": {"all_electron_a_in_HSE06_MHz": 4787, "VASP's_error_percent": {"HSE06": 11, "r²SCAN": 16, "PBEsol": 15}}, "with pure p spin": {"all_electron_a_in_HSE06_MHz": -1416, "VASP's_error_percent": {"HSE06": 11, "r²SCAN": 11, "PBEsol": 9}}, "VASP's_error_in_b_in_HSE06_percent": 3}}, "⁷³Ge": {"I": "9/2", "γ/2π_MHz/T": -1.49, "Q_barn": -0.19, "natural_abundance_percent": 7.73, "tests_on_radicals": {"with s-like spin": {"all_electron_a_in_HSE06_MHz": -209, "VASP's_error_percent": {"HSE06": 1, "r²SCAN": -2, "PBEsol": 1}}, "with pure p spin": {"all_electron_a_in_HSE06_MHz": -60.2, "VASP's_error_percent": {"HSE06": -3, "r²SCAN": -14, "PBEsol": 0}}, "VASP's_error_in_b_in_HSE06_percent": 1}}}, "about_the_shells": "No symmetry was imposed on the runs. The approximate point group has those of the crystal's operations that keep the nearby atoms within 0.07 Å (0.2 Å in a flexible network, if its bonds match), and the main spins and their couplings within 15%, in HSE06 or on a mesh if one was run. Spins and tensors are averaged over it, since the supercell and its k-point often have less symmetry than the defect. Where they split like nuclei by more than that, the group found is too low. A shell is the nuclei of one element that lie about as far from the defect's middle and whose principal values match within about 5% of the largest, by symmetry or by chance. Its values are their mean, and its place, neighbours and axis are those of one of them. Only the defect's own atoms, those with the most spin and the most strongly coupled are given, and none that lies nearly as close to the defect's image in the next cell. The values are for one frozen structure, whose spin can be gathered on fewer atoms than ESR finds. A real centre that hops or tunnels between like distortions shows their average, and one on another of the host's sites may differ.", "approximate_point_group": "Cs", "shells": [{"nucleus": "²⁰⁹Bi", "count": 1, "role": "the defect's own", "caution": "Some of these results are doubtful; see the notes after them.", "place_Å": "-0.51 -0.51 0.52", "from_the_nearest_atom_with_the_most_spin_Å": 3.28, "neighbours": "3 Ge at 2.76 to 2.77 Å", "spin_on_each_atom": {"HSE06": -0.002, "DD-PBE0": 0.004, "r²SCAN": -0.005, "PBEsol": 0.007, "PBEsol on the mesh": 0.021}, "spin_in_its_sphere_in_HSE06": {"p": -0.013, "d": 0.006}, "isotropic_a_MHz": {"HSE06": 67.5, "DD-PBE0": 15.7, "r²SCAN": 176, "PBEsol": -8.38, "PBEsol on the mesh": 1018}, "axial_b_MHz": {"HSE06": 16.0, "DD-PBE0": 4.82, "r²SCAN": 14.1, "PBEsol": 1.35, "PBEsol on the mesh": -7.22}, "principal_values_in_HSE06_MHz": [99.5, 57.1, 45.9], "axis_of_b_in_HSE06": "0.69 0.69 0.25", "notes_on_the_results": {"caution": ["Between the one k-point and the mesh, PBEsol differs by over a third in this shell's largest hyperfine coupling, so every method is rough there."]}}, {"nucleus": "⁷³Ge", "count": 2, "role": "the one with the most spin in HSE06", "caution": "Some of these results are doubtful; see the notes after them.", "place_Å": "-0.73 1.83 -1.77", "neighbours": "3 Ge at 2.47 to 2.50 Å", "spin_on_each_atom": {"HSE06": 0.197, "DD-PBE0": 0.139, "r²SCAN": 0.164, "PBEsol": 0.114, "PBEsol on the mesh": 0.062}, "spin_in_its_sphere_in_HSE06": {"s": 0.03, "p": 0.088}, "isotropic_a_MHz": {"HSE06": -109, "DD-PBE0": -80.0, "r²SCAN": -89.9, "PBEsol": -69.6, "PBEsol on the mesh": -33.7}, "axial_b_MHz": {"HSE06": -9.33, "DD-PBE0": -6.45, "r²SCAN": -7.99, "PBEsol": -5.16}, "principal_values_in_HSE06_MHz": [-127, -99.8, -99.1], "axis_of_b_in_HSE06": "0.62 -0.59 0.53", "notes_on_the_results": {"caution": ["Between the one k-point and the mesh, PBEsol differs by over a third in this shell's largest hyperfine coupling, so every method is rough there."]}}, {"nucleus": "⁷³Ge", "count": 1, "caution": "Some of these results are doubtful; see the notes after them.", "place_Å": "1.83 1.84 0.74", "from_the_nearest_atom_with_the_most_spin_Å": 3.59, "neighbours": "3 Ge at 2.46 to 2.49 Å", "spin_on_each_atom": {"HSE06": -0.034, "DD-PBE0": 0.001, "r²SCAN": -0.013, "PBEsol": 0.006, "PBEsol on the mesh": 0.026}, "spin_in_its_sphere_in_HSE06": {"s": -0.003, "p": -0.019, "d": 0.002}, "isotropic_a_MHz": {"HSE06": 10.3, "DD-PBE0": 0.35, "r²SCAN": 0.99, "PBEsol": -0.41, "PBEsol on the mesh": -9.63}, "axial_b_MHz": {"HSE06": 2.08, "DD-PBE0": 0.43, "r²SCAN": 1.06, "PBEsol": 0.2, "PBEsol on the mesh": -0.89}, "principal_values_in_HSE06_MHz": [14.5, 8.39, 8.1], "axis_of_b_in_HSE06": "0.57 0.57 0.60", "notes_on_the_results": {"caution": ["Between the one k-point and the mesh, PBEsol differs by over a third in this shell's largest hyperfine coupling, so every method is rough there."]}}, {"nucleus": "⁷³Ge", "count": 2, "caution": "Some of these results are doubtful; see the notes after them.", "place_Å": "-2.29 3.32 -0.53", "from_the_nearest_atom_with_the_most_spin_Å": 2.48, "neighbours": "4 Ge at 2.45 to 2.48 Å", "spin_on_each_atom": {"HSE06": 0.046, "DD-PBE0": 0.04, "r²SCAN": 0.041, "PBEsol": 0.037, "PBEsol on the mesh": 0.016}, "spin_in_its_sphere_in_HSE06": {"s": 0.002, "p": 0.023, "d": 0.002}, "isotropic_a_MHz": {"HSE06": -6.27, "DD-PBE0": -5.95, "r²SCAN": -7.45, "PBEsol": -6.27, "PBEsol on the mesh": -2.44}, "axial_b_MHz": {"HSE06": -2.74, "DD-PBE0": -2.35, "r²SCAN": -2.55, "PBEsol": -2.11, "PBEsol on the mesh": -0.64}, "principal_values_in_HSE06_MHz": [-11.8, -3.8, -3.27], "axis_of_b_in_HSE06": "0.67 -0.64 -0.37", "notes_on_the_results": {"caution": ["Between the one k-point and the mesh, PBEsol differs by over a third in this shell's largest hyperfine coupling, so every method is rough there."]}}, {"nucleus": "⁷³Ge", "count": 2, "place_Å": "0.53 -2.33 2.32", "from_the_nearest_atom_with_the_most_spin_Å": 4.58, "neighbours": "3 Ge at 2.44 to 2.45 Å and 1 Bi at 2.76 Å", "spin_on_each_atom": {"HSE06": 0.038, "DD-PBE0": 0.029, "r²SCAN": 0.035, "PBEsol": 0.025, "PBEsol on the mesh": 0.024}, "spin_in_its_sphere_in_HSE06": {"s": 0.003, "p": 0.021}, "isotropic_a_MHz": {"HSE06": -7.08, "DD-PBE0": -4.92, "r²SCAN": -6.85, "PBEsol": -4.76, "PBEsol on the mesh": -3.08}, "axial_b_MHz": {"HSE06": -2.21, "DD-PBE0": -1.69, "r²SCAN": -2.07, "PBEsol": -1.45, "PBEsol on the mesh": -1.14}, "principal_values_in_HSE06_MHz": [-11.5, -4.95, -4.79], "axis_of_b_in_HSE06": "0.65 -0.59 0.48"}, {"nucleus": "⁷³Ge", "count": 2, "caution": "Some of these results are doubtful; see the notes after them.", "place_Å": "-3.72 4.75 -1.93", "from_the_nearest_atom_with_the_most_spin_Å": 4.18, "neighbours": "4 Ge at 2.45 to 2.46 Å", "spin_on_each_atom": {"HSE06": 0.031, "DD-PBE0": 0.027, "r²SCAN": 0.029, "PBEsol": 0.025, "PBEsol on the mesh": 0.012}, "spin_in_its_sphere_in_HSE06": {"s": 0.002, "p": 0.018, "d": 0.001}, "isotropic_a_MHz": {"HSE06": -3.97, "DD-PBE0": -3.02, "r²SCAN": -4.46, "PBEsol": -3.1, "PBEsol on the mesh": -1.68}, "axial_b_MHz": {"HSE06": -2.04, "DD-PBE0": -1.76, "r²SCAN": -1.93, "PBEsol": -1.59, "PBEsol on the mesh": -0.6}, "principal_values_in_HSE06_MHz": [-8.05, -2.02, -1.85], "axis_of_b_in_HSE06": "0.66 -0.62 0.42", "notes_on_the_results": {"caution": ["Between the one k-point and the mesh, PBEsol differs by over a third in this shell's largest hyperfine coupling, so every method is rough there."]}}, {"nucleus": "⁷³Ge", "count": 2, "caution": "Some of these results are doubtful; see the notes after them.", "place_Å": "-0.90 4.75 -4.75", "from_the_nearest_atom_with_the_most_spin_Å": 4.18, "neighbours": "4 Ge at 2.44 to 2.46 Å", "spin_on_each_atom": {"HSE06": 0.02, "DD-PBE0": 0.017, "r²SCAN": 0.018, "PBEsol": 0.015, "PBEsol on the mesh": 0.011}, "spin_in_its_sphere_in_HSE06": {"s": 0.001, "p": 0.011}, "isotropic_a_MHz": {"HSE06": -4.17, "DD-PBE0": -3.26, "r²SCAN": -4.07, "PBEsol": -3.21, "PBEsol on the mesh": -1.24}, "axial_b_MHz": {"HSE06": -1.26, "DD-PBE0": -1.03, "r²SCAN": -1.18, "PBEsol": -0.92, "PBEsol on the mesh": -0.55}, "principal_values_in_HSE06_MHz": [-6.7, -2.95, -2.89], "axis_of_b_in_HSE06": "0.65 -0.56 0.50", "notes_on_the_results": {"caution": ["Between the one k-point and the mesh, PBEsol differs by over a third in this shell's largest hyperfine coupling, so every method is rough there."]}}, {"nucleus": "⁷³Ge", "count": 2, "caution": "Some of these results are doubtful; see the notes after them.", "place_Å": "-3.71 1.93 -4.73", "from_the_nearest_atom_with_the_most_spin_Å": 4.2, "neighbours": "4 Ge at 2.45 to 2.48 Å", "spin_on_each_atom": {"HSE06": 0.022, "DD-PBE0": 0.019, "r²SCAN": 0.021, "PBEsol": 0.018, "PBEsol on the mesh": 0.01}, "spin_in_its_sphere_in_HSE06": {"s": 0.001, "p": 0.013}, "isotropic_a_MHz": {"HSE06": -3.56, "DD-PBE0": -2.82, "r²SCAN": -3.65, "PBEsol": -2.86, "PBEsol on the mesh": -1.77}, "axial_b_MHz": {"HSE06": -1.45, "DD-PBE0": -1.23, "r²SCAN": -1.38, "PBEsol": -1.11, "PBEsol on the mesh": -0.49}, "principal_values_in_HSE06_MHz": [-6.47, -2.19, -2.03], "axis_of_b_in_HSE06": "0.67 -0.54 0.51", "notes_on_the_results": {"caution": ["Between the one k-point and the mesh, PBEsol differs by over a third in this shell's largest hyperfine coupling, so every method is rough there."]}}], "agreement_between_methods": {"about": "Each is against HSE06. The overlap is 1 − Σ|s − s′|/Σ(|s| + |s′|) over all atoms, and is 1 where their spins are the same. The counts and the mean are over the shells above that have a principal value of 5 MHz or more in HSE06, and the mean is of the changes' sizes, in the principal value whose axis lies nearest to that of HSE06's largest.", "DD-PBE0": {"overlap_of_the_atoms'_spins": 0.83, "shells_with_the_same_sign_of_a": "8 of 8", "same_strongest_shell": true, "mean_change_in_the_largest_principal_value_percent": 36}, "r²SCAN": {"overlap_of_the_atoms'_spins": 0.9, "shells_with_the_same_sign_of_a": "8 of 8", "same_strongest_shell": false, "mean_change_in_the_largest_principal_value_percent": 28}, "PBEsol": {"overlap_of_the_atoms'_spins": 0.76, "shells_with_the_same_sign_of_a": "6 of 8", "same_strongest_shell": true, "mean_change_in_the_largest_principal_value_percent": 44}}, "host_crystal": {"space_group": "Fd-3m", "primitive_cell_Å": ["0.0000 2.8289 -2.8289", "-2.8285 -2.8288 0.0000", "0.0000 2.8289 2.8289"], "supercell_matrix": [[3, 6, 3], [3, 0, 3], [3, 0, -3]], "nearest_image_Å": 17}, "run_times": ["a rough start in PBEsol or PBEsol+U, an HSE06 relaxation, and the couplings in HSE06 and then in the three other methods, and in PBEsol on a mesh, in VASP (215 atoms): 13,592 s on 32 vCPUs (AMD EPYC)."]}